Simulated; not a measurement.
{"formula": "Zr2TaRu5Si2", "space_group": "P4/mbm", "property": "dilute substitutional solute", "of": {"solute": "Ga"}, "method": {"name": "r²SCAN supercell, relaxed in a fixed cell and corrected for its strain", "program": "dft", "known_error": "In pure non-magnetic metals, plain r²SCAN missed 22 measured heats of solution by 0.13 eV on average and up to 0.5, 32 changes of volume by 0.6 Å³ and up to 3.8, with transition metals' the worst, and 18 bindings with a vacancy by 0.07 eV and up to 0.2, and all three heats at saturation were 0.3 to 0.7 eV too high; no compound was checked."}, "notes": ["One atom of Ga took the place of one of Ta or Si or Zr or Ru in a supercell of 60 atoms that repeats every 9.7 Å, and the atoms were relaxed in the fixed cell. Each of five unlike sites was calculated.", "An element's sites are numbered in the order in which the structure lists them.", "The values leave out spin–orbit coupling."], "caution": "Some of these results are doubtful; see the notes after them.", "structure": {"cell": {"a": 9.71, "c": 3.272}, "sites": [["Zr", "4g", 0.1734, 0.6734, 0], ["Ta", "2a", 0, 0, 0], ["Ru", "2c", 0, 0.5, 0.5], ["Ru", "8j", 0.0701, 0.2088, 0.5], ["Si", "4g", 0.3757, 0.8757, 0]], "relaxed_in": "r²SCAN", "starting_structure": "a calculated one from the Alexandria database"}, "values": {"replaces": "Ta", "heat_of_solution_from_its_element_eV": -1.35, "chemical_potential_of_the_replaced_atom_for_that_heat_from_its_element_eV": -1.09, "heat_of_solution_at_saturation_eV": -0.04, "change_of_volume_Å3_per_solute_atom": -3.7}, "ground_state": {"method": "r²SCAN", "program": "dft", "energy_above_hull_meV_per_atom": 0, "magnetic_order": "none"}, "notes_on_the_results": {"notes": ["Its heat of solution on Ta is −1.35 eV, counted from α-Ga (space group Cmce), so dissolving it gives off heat. That is for the growth of the host that favours the solute most, with a chemical potential, counted from the element at 0 K, of −1.09 eV for Ta, in equilibrium with solid Ta₂Ru₅Si (structure by analogy), solid Zr₃Ru₅Si₂ from Alexandria and solid ZrRu₄Si₂ (structure by analogy). The heat would be −0.79 eV on Si, 0.42 eV on Zr, 1.24 eV on Ru2 and 2.27 eV on Ru1, in the growth that favours each. So those differences needn't be site preferences. The Ga prefers the site of Ta to that of Si by 0.75 eV where the host is grown poorest in Ta, the site of Ta to that of Si by 0.37 eV where it is poorest in Si, the site of Ta to that of Si by 0.89 eV where it is poorest in Zr, and the site of Ta to that of Si by 0.10 eV where it is poorest in Ru. At saturation the heat on Ta is −0.04 eV, with chemical potentials, counted from the elements at 0 K, of −1.24 eV for Ga and −1.02 eV for Ta, in equilibrium with solid Ru₂TaGa from the Materials Project and solid Ru₂ZrSi from the Materials Project. With little or no cost even then, it may dissolve far beyond the dilute limit, or form a compound that isn't listed.", "With the Ga on Ta, relaxing moves the nearest atoms: 8 Ru by 0.02 Å outwards. The Ga stays on the site, and as nearest neighbours has 8 Ru at 2.71 Å and 2 Ta at 3.24 Å. By the cell's stress and the host's bulk modulus, each atom of Ga would shrink the crystal by 3.7 Å³, or 24% of a mean atom's volume. This state has no moments, and no run started with one on the solute.", "On Si the Ga would change the volume by +2.5 Å³, and has 6 Ru at 2.44 Å and 1 Zr at 2.78 Å. On Zr it would change the volume by −3.0 Å³, and has 10 Ru at 2.67 to 3.59 Å, 3 Si at 2.73 to 3.24 Å, 1 Ta at 3.15 Å and 2 Zr at 3.23 Å. On Ru2 it would change the volume by +2.6 Å³, and has 2 Si at 2.47 Å, 2 Ta at 2.67 Å and 2 Ru at 2.73 to 2.90 Å. On Ru1 it would change the volume by +2.4 Å³, and has 4 Si at 2.43 Å and 4 Ru at 2.82 Å.", "No site between the atoms was calculated. Each cell was relaxed again after the Ga had been pushed 0.3 Å off its place, so that no symmetry could hold it. That lowered the cell's energy by 0.14 eV for the lone Ga on Zr, and the results above are for that form. A lower form may still have been missed. Zero-point motion and the entropy of vibrations are left out."]}, "run_times": {"this_property": ["Choice of a supercell: 4 s on 16 vCPUs (AMD EPYC).", "r²SCAN single point, 19 runs: from 8 s (20 atoms, 450 k-points) to 1.7 h (60 atoms, 150 k-points, spin-polarised) on 16 vCPUs, summing to 3.4 h.", "r²SCAN relaxation in a fixed cell, 20 runs (60 atoms, 3×3×3 k-mesh): from 13 s (5 steps) to 15 min (spin-polarised, 10 steps) on 16 vCPUs, summing to 43 min.", "Together these used 66 vCPU-hours.", "Its runs, timed or not, include those on the perfect crystal, but not any shared ones behind its elements' energies and its competing phases."]}}